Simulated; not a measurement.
{"formula": "TlAgCoBr4", "space_group": "I-4", "property": "magnetic ordering temperature, exchange couplings and magnons", "method": {"name": "r²SCAN+U+rVV10 (U = 2.3 eV on Co) fit to collinear orders' energies, with a classical Monte Carlo", "program": "The DFT code and UppASD 6.0.2", "known_error": "On oxides and fluorides with a U it was mostly too low, and came within a quarter of the measured ordering temperature for 7 of 9 in our first test but only 1 of 11 in a second, where it gave 0.1 to 2 times the measured one, and it was far too high for a ferromagnetic iodide."}, "notes": ["These values belong to the calculated collinear order, which may well not be the real one, and another order would have others.", "The couplings are from the energies of collinear orders, with the relaxed crystal held. 12 runs were made, in cells of up to 28 atoms. The k-meshes have 12 to 27 points.", "The model leaves out anisotropy, which can hold a collinear order against a small gain.", "The Curie–Weiss temperature is much rougher than an ordering temperature, and can have the wrong sign where couplings compete.", "A coupling's neighbours are the number of such pairs that an atom of its first site has, on average.", "With the same couplings, quantum spins S would have mean-field and Curie–Weiss temperatures (S + 1)/S times as large as these classical ones.", "With a U the couplings and magnons may still be too strong. Classical spins order too low, which can hide that in the temperature.", "The values leave out spin–orbit coupling.", "The remaining notes are on the crystal's structure and ground state.", "In our tests on five chlorides and bromides, the gap in r²SCAN with a U was up to 1.5 eV too narrow.", "r²SCAN+U+rVV10 can choose the wrong magnetic order, or give one to a crystal that really has none."], "caution": "Some of these results are doubtful; see the notes after them.", "structure": {"cell": {"a": 7.402, "c": 8.179}, "sites": [["Tl", "2a", 0, 0, 0], ["Ag", "2b", 0, 0, 0.5], ["Co", "2c", 0, 0.5, 0.25], ["Br", "8g", 0.1914, 0.2466, 0.3351]], "relaxed_in": "r²SCAN+U+rVV10 (U = 2.3 eV on Co)", "starting_structure": "a calculated one from the Alexandria database"}, "values": {"curie_temperature_K": null, "mean_field_temperature_K": null, "curie_weiss_temperature_K": 0.82, "model_keeps_the_order": false, "magnon_bandwidth_meV": null, "mean_spins_with_what_they_induce_μB": {"Co": 3.0}, "chief_couplings": [{"pair": "Co–Co", "distance_Å": 6.64, "neighbours": 8, "J_meV": 0.06}, {"pair": "Co–Co", "distance_Å": 7.4, "neighbours": 4, "J_meV": -0.06}]}, "ground_state": {"method": "r²SCAN+U+rVV10", "program": "dft", "energy_above_hull_meV_per_atom": 81, "magnetic_order": "ferromagnetic", "kind_of_order_is_decided_in_this_method": false}, "notes_on_the_results": {"notes": ["They are fitted to E = −Σ J e·e over pairs of unit vectors, so a positive J favours parallel spins. There are 3 couplings, out to 8.2 Å, which take in those of longer bonds. Of the couplings, 1 is too small to tell from none, and taken as none. The fit misses the energies by 0.01 meV per spin, where those energies span 0.50 meV per spin.", "All of one atom's couplings add up to: Co +0.21 meV.", "Cooled in UppASD, the model ends in a spiral or canted state, 0.02 meV per spin below this order. That gain is 17.7% of the cooled state's energy. In that state the Co–Co pairs at 6.64 Å that are parallel in this order have a mean cosine of 0.00, and the Co–Co pairs at 7.40 Å that are parallel in this order have a mean cosine of −1.00.", "In a classical Monte Carlo (UppASD) the cooled state orders at 0.38 K, against 0.99 K in mean field. Since that state isn't the collinear order that was calculated, neither of its temperatures is given as a value. In one direction its order has next to no stiffness, since its layers or chains are hardly coupled or since couplings cancel, and a lone layer or chain of such spins never quite orders. So the Monte Carlo's figure is only an estimate: the temperature at which the order spreads across the finite sample that was simulated, or across one of its layers. Whether and where the real crystal orders would depend on its anisotropy and on quantum fluctuations, which are left out.", "The remaining notes are on the crystal's structure and ground state.", "The crystal's relaxation moved far from the starting structure.", "The magnetic order is undecided, since the lowest states are too close to rank with confidence."]}, "run_times": {"this_property": ["r²SCAN+U+rVV10 single point, 8 runs (spin-polarised): from 18 s (14 atoms, 24 k-points) to 44 s (28 atoms, 18 k-points) on 16 vCPUs (Intel Xeon), summing to 3.6 min.", "r²SCAN+U+rVV10 single point, 4 runs (14 atoms, spin-polarised): from 44 s (3×3×3 k-mesh) to 62 s (24 k-points) on 4 vCPUs (Intel Xeon), summing to 3.5 min.", "UppASD, classical Heisenberg Monte Carlo temperature scan with the model's ground state (1 spin and 6 couplings per cell, supercells of some thousands of spins): 45 s on 16 vCPUs (Intel Xeon).", "Together these used 84 vCPU-minutes."]}}